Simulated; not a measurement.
{"material": "OsB₂ on Si(111)", "family": "metallic compounds on silicon and germanium", "design": {"semiconductor": "Si", "face": "(111)", "contact": "OsB2"}, "name": "OsB₂ on Si(111)", "semiconductor": "Si", "semiconductor_face": "(111)", "contact": "OsB2", "contact_structure": "relaxed from COD 1510804", "contact_space_group": "Pmmn", "spin": "none, so any magnetic order is left out", "terminating_element": null, "segregated_element": null, "method": "Periodic cells of alternating semiconductor and contact, each with two interfaces and its own orientation of the contact, which takes the strain. The learned potential PET-MAD chose each cell's endings and arrangement. Our DFT code then relaxed all but the semiconductor's middle in r²SCAN (PAW, 480 eV). A barrier joins r²SCAN's Fermi level to the bulk's HSE06 band edges through the electrostatic potential in that middle, with spin–orbit coupling in the valence edge. It and the interface energy are means of the cell's two interfaces. The interface energy is against the bulk semiconductor and the strained contact, whose strain energy is the learned potential's, at the chemical potentials given, which are in the middle of any range that is left free, and against the pure element for any added atoms. That with no reservoir has each cell at the potentials that favour it least, of those that the two crystals allow. A relaxation has settled once its forces are under 0.12 eV/Å and the next step promises under 0.03 eV, or once they are under 0.35 eV/Å and two steps have gained under 0.03 eV.", "check_against_measurements": {"summary": "This method failed its comparison with measurements on such contacts. Against published barriers of 12 compound contacts on Si and Ge, half of them sputtered nitrides and most with one reading, it was 0.30 eV off (root mean square). The difference between two contacts was 0.36 eV off, which is worse than the 0.26 eV of predicting none, and had the right sign in only 7 of 18 pairs that differ by 0.2 eV or more. Three of the nitrides, including the worst miss, had an amorphous layer at the interface, which the calculation lacks, but it fails without them too. SiGe and interface energies are unchecked. So these values are this method's, and aren't known to be a real contact's.", "properties": {}}, "notes": ["every interface is clean and at 0 K; the search lets the outer 3 to 4 Å of each crystal mix, which for a reactive metal can take up most or all of the contact, as that may be only 11 Å thick", "the search is short and can miss the lowest arrangement, and the barriers have no image lowering or band bending", "the k-mesh is shifted to leave out the zone's centre, so states at a band's very edge aren't sampled; a negative barrier means that the Fermi level lies in the band, and its size is rough", "VASP supplied the band edges' small steps from the k-mesh to the true extrema, and the spin–orbit shift"], "electron_barrier_eV": 0.57, "hole_barrier_eV": 0.55, "hse06_band_gap_eV": 1.12, "interface_energy_J_per_m2": 1.28, "interface_energy_with_no_reservoir_J_per_m2": 1.53, "values_are": "means over the cells", "cells_without_a_result": 0, "barrier_standard_error_eV": 0.07, "barrier_standard_error_is": "from the 0.14 eV by which such a contact's cells usually scatter", "chemical_potentials_against_the_elements_eV": {"Si": 0.0, "Os": -0.35, "B": -0.17}, "cells": [{"contact_face": "(110)", "contact_strains_percent": [3.5, -3.3], "area_angstrom2": 89.7, "formula": "B80Os48Si98", "electron_barrier_eV": 0.55, "hole_barrier_eV": 0.57, "interface_energy_J_per_m2": 1.24, "rough_electron_barriers_at_the_semiconductors_upper_and_lower_faces_from_the_field_in_its_middle_eV": [0.47, 0.63], "depth_of_the_deepest_atom_whose_bonding_differs_from_the_bulks_angstrom": 3.9, "k_mesh": [4, 2, 1], "largest_force_eV_per_angstrom": 0.119, "relaxation_settled": true, "thickest_mixed_layer_angstrom": 0.6, "contact_atoms": 128, "contact_atoms_over_3.6_angstrom_from_the_semiconductors": 76, "structure_from_the_learned_potential": {"lattice_angstrom": [[0.0, 6.662, 0.0], [-13.463, -3.331, 0.0], [0.042, 2.941, 34.99]], "species": ["B", "B", "B", "B", "B", "B", "B", "B", "Os", "Os", "Os", "Os", "Os", "Os", "Os", "Os", "B", "B", "B", "B", "B", "B", "B", "B", "B", "B", "B", "B", "B", "B", "B", "Si", "Os", "Os", "Os", "Os", "Os", "Os", "Os", "Os", "Si", "Si", "Si", "Si", "Si", "Si", "Si", "Si", "Si", "Si", "Si", "Si", "Si", "Si", "Si", "Si", "Si", "Si", "Si", "Si", "Si", "Si", "Si", "Si", "Si", "Si", "Si", "Si", "Si", "Si", "Si", "Si", "Si", "Si", "Si", "Si", "Si", "Si", "Si", "Si", "Si", "Si", "Si", "Si", "Si", "Si", "Si", "Si", "Si", "Si", "Si", "Si", "Si", "Si", "Si", "Si", "Si", "Si", "Si", "Si", "Si", "Si", "Si", "Si", "Si", "Si", "Si", "Si", "Si", "Si", "Si", "Si", "Si", "Si", "Si", "Si", "Si", "Si", "Si", "Si", "Si", "Si", "Si", "Si", "Si", "Si", "Si", "Si", "Si", "Si", "Si", "Si", "Si", "Si", "Si", "Si", "Si", "B", "Os", "Os", "Os", "Os", "Os", "Os", "Os", "Os", "B", "B", "B", "B", "B", "B", "B", "B", "B", "B", "B", "B", "B", "B", "B", "B", "Os", "Os", "Os", "Os", "Os", "Os", "Os", "Os", "B", "B", "B", "B", "B", "B", "B", "B", "B", "B", "B", "B", "B", "B", "B", "B", "Os", "Os", "Os", "Os", "Os", "Os", "Os", "Os", "B", "B", "B", "B", "B", "B", "B", "B", "B", "B", "B", "B", "B", "B", "B", "B", "Os", "Os", "Os", "Os", "Os", "Os", "Os", "Os", "B", "B", "B", "B", "B", "B", "B", "B"], "cartesian_positions_angstrom": [[-1.715, 0.569, -14.474], [-12.575, 2.531, -14.471], [-11.824, -0.224, -14.44], [-9.23, -1.623, -14.391], [-8.453, 2.242, -14.326], [-2.51, 3.357, -14.371], [-5.128, 4.736, -14.269], [-5.851, 0.849, -14.249], [-3.585, 1.489, -14.006], [-13.094, -2.119, -14.019], [-10.384, 3.217, -13.96], [-0.269, 4.059, -13.97], [-9.753, 0.396, -13.906], [-6.403, 2.86, -13.752], [-7.032, -0.931, -13.77], [-3.096, 5.376, -13.757], [-1.537, 2.179, -13.5], [-0.798, 6.086, -13.487], [-10.906, -1.386, -13.453], [-8.353, 3.852, -13.386], [-11.685, 1.38, -13.44], [-4.159, 3.488, -13.329], [-7.57, 1.081, -13.207], [-4.962, -0.335, -13.185], [-9.545, 3.451, -11.98], [-0.156, 0.409, -12.007], [-12.809, 1.021, -11.95], [-10.261, -0.415, -11.93], [-3.427, 4.326, -11.82], [-6.829, 2.082, -11.732], [-6.156, -0.862, -11.687], [-2.347, 1.069, -11.722], [-0.408, 2.504, -11.708], [-1.289, 5.235, -11.639], [-11.452, -2.242, -11.62], [-4.433, 2.381, -11.524], [-10.75, 1.624, -11.549], [-7.53, 4.101, -11.495], [-8.059, 0.224, -11.115], [-4.084, -0.468, -11.057], [-2.298, 3.176, -10.454], [-12.75, 2.669, -10.441], [-11.872, -0.22, -10.414], [-9.456, -1.759, -10.326], [-8.705, 2.384, -10.329], [-5.301, 4.234, -10.392], [-5.866, 0.842, -10.266], [-3.822, -0.073, -8.568], [-7.783, 0.073, -8.534], [-9.512, 3.424, -8.256], [-13.394, 3.235, -8.231], [-1.996, 3.296, -8.162], [-5.726, 3.48, -8.19], [-11.561, -0.041, -8.121], [-5.746, 1.148, -7.652], [-1.944, 1.035, -7.537], [-9.616, 1.149, -7.464], [-7.645, 4.574, -7.446], [-0.04, 4.384, -7.421], [-11.521, -2.274, -7.424], [-3.829, 4.521, -7.4], [-7.693, 4.442, -5.104], [-3.846, 4.442, -5.104], [-5.77, 1.11, -5.104], [0.0, 4.442, -5.104], [-1.923, 1.11, -5.104], [-9.616, 1.11, -5.104], [-11.539, -2.221, -5.104], [-5.77, -1.11, -4.318], [-1.923, 5.552, -4.318], [-3.846, 2.221, -4.318], [-11.539, 2.221, -4.318], [0.0, 2.221, -4.318], [-7.693, 2.221, -4.318], [-9.616, -1.11, -4.318], [-5.77, -1.11, -1.963], [-1.923, 5.552, -1.963], [-3.846, 2.221, -1.963], [-11.539, 2.221, -1.963], [0.0, 2.221, -1.963], [-7.693, 2.221, -1.963], [-9.616, -1.11, -1.963], [-3.846, 0.0, -1.178], [0.0, 6.662, -1.178], [-1.923, 3.331, -1.178], [-9.616, 3.331, -1.178], [-11.539, 0.0, -1.178], [-5.77, 3.331, -1.178], [-7.693, 0.0, -1.178], [-3.846, 0.0, 1.178], [0.0, 6.662, 1.178], [-1.923, 3.331, 1.178], [-9.616, 3.331, 1.178], [-11.539, 0.0, 1.178], [-5.77, 3.331, 1.178], [-7.693, 0.0, 1.178], [-1.923, 1.11, 1.963], [-11.539, -2.221, 1.963], [0.0, 4.442, 1.963], [-7.693, 4.442, 1.963], [-9.616, 1.11, 1.963], [-3.846, 4.442, 1.963], [-5.77, 1.11, 1.963], [-1.923, 1.11, 4.318], [-11.539, -2.221, 4.318], [0.0, 4.442, 4.318], [-7.693, 4.442, 4.318], [-9.616, 1.11, 4.318], [-3.846, 4.442, 4.318], [-5.77, 1.11, 4.318], [0.0, 2.221, 5.104], [-9.616, -1.11, 5.104], [-11.539, 2.221, 5.104], [-5.77, -1.11, 5.104], [-7.693, 2.221, 5.104], [-1.923, 5.552, 5.104], [-3.846, 2.221, 5.104], [-3.791, 2.228, 7.404], [-7.721, 2.249, 7.398], [-5.852, -1.083, 7.419], [-13.365, -1.196, 7.451], [-9.778, -1.136, 7.557], [-1.852, 5.582, 7.538], [-11.522, 2.15, 7.612], [-5.741, 3.337, 8.046], [-1.808, 3.286, 8.036], [-7.84, 0.042, 8.097], [-3.929, 0.017, 8.152], [-9.516, 3.324, 8.514], [-13.405, 3.343, 8.567], [-11.688, -0.047, 8.663], [-8.514, 0.78, 10.191], [-2.165, 5.885, 10.223], [-11.35, 2.356, 10.176], [-1.283, 3.104, 10.261], [-5.413, 3.419, 10.308], [-4.617, 0.578, 10.319], [-7.913, -1.835, 10.936], [-9.194, 2.962, 11.041], [-12.5, 0.384, 11.133], [-13.35, 3.141, 11.102], [-9.788, -0.961, 11.336], [-3.19, 4.049, 11.39], [-6.512, 1.553, 11.428], [-2.479, 1.252, 11.397], [-5.838, -1.249, 11.48], [-0.182, 1.842, 11.555], [-10.343, 1.067, 11.59], [-11.133, -2.667, 11.6], [-1.022, 4.689, 11.695], [-7.002, 3.582, 11.791], [-4.395, 2.199, 11.787], [-7.731, -0.288, 11.806], [-3.659, -0.572, 11.829], [-9.632, 2.033, 13.074], [-12.23, 3.429, 13.045], [-12.992, -0.493, 13.059], [-2.141, 4.264, 13.214], [-8.891, -0.732, 13.222], [-2.906, 0.38, 13.269], [-5.516, 1.776, 13.291], [-6.29, 4.538, 13.333], [-10.804, 0.253, 13.616], [-10.177, 4.044, 13.608], [-0.661, 1.044, 13.61], [-0.07, 4.891, 13.638], [-4.064, 5.239, 13.778], [-7.448, 2.747, 13.795], [-3.473, 2.423, 13.791], [-6.849, -0.074, 13.81], [-11.321, 2.259, 14.105], [-1.195, 3.062, 14.126], [-12.077, -1.646, 14.11], [-8.752, 0.891, 14.189], [-1.973, 5.853, 14.208], [-7.981, -1.896, 14.245], [-4.604, 0.599, 14.268], [-5.367, 3.369, 14.282], [-3.115, 5.421, 15.716], [-13.195, -2.101, 15.59], [-6.499, 2.915, 15.745], [-9.856, 0.413, 15.634], [-0.487, 4.021, 15.607], [-10.593, 3.179, 15.602], [-3.878, 1.539, 15.737], [-7.253, -0.969, 15.739], [-5.02, -0.28, 16.212], [-1.623, 2.192, 16.067], [-8.392, 3.884, 16.208], [-11.741, 1.374, 16.09], [-1.043, 6.044, 16.175], [-11.137, -1.466, 16.096], [-4.441, 3.558, 16.261], [-7.811, 1.054, 16.203], [-2.176, 4.209, 16.625], [-12.274, 3.39, 16.599], [-5.579, 1.735, 16.739], [-8.942, -0.757, 16.679], [-2.944, 0.354, 16.692], [-13.036, -0.502, 16.59], [-6.329, 4.524, 16.737], [-9.692, 2.021, 16.649], [-4.099, -0.094, 18.189], [-0.714, 2.366, 18.061], [-7.447, 4.056, 18.194], [-10.81, 1.553, 18.095], [-1.474, 5.167, 18.115], [-11.55, -2.337, 18.077], [-4.849, 2.675, 18.22], [-8.2, 0.17, 18.174], [-5.996, 0.863, 18.713], [-2.599, 3.322, 18.543], [-9.337, -1.64, 18.648], [-12.7, 2.512, 18.569], [-2.034, 0.529, 18.686], [-12.106, -0.323, 18.56], [-5.405, 4.691, 18.753], [-8.752, 2.194, 18.65], [-3.152, 5.352, 19.102], [-13.249, -2.129, 19.047], [-6.536, 2.884, 19.235], [-9.893, 0.384, 19.102], [-3.929, 1.491, 19.206], [-0.546, 3.964, 19.04], [-7.291, -1.007, 19.208], [-10.644, 3.164, 19.102]]}, "structure_relaxed_in_r2scan": {"lattice_angstrom": [[0.0, 6.662, 0.0], [-13.463, -3.331, 0.0], [0.089, 2.951, 35.007]], "species": ["B", "B", "B", "B", "B", "B", "B", "B", "Os", "Os", "Os", "Os", "Os", "Os", "Os", "Os", "B", "B", "B", "B", "B", "B", "B", "B", "B", "B", "B", "B", "B", "B", "B", "Si", "Os", "Os", "Os", "Os", "Os", "Os", "Os", "Os", "Si", "Si", "Si", "Si", "Si", "Si", "Si", "Si", "Si", "Si", "Si", "Si", "Si", "Si", "Si", "Si", "Si", "Si", "Si", "Si", "Si", "Si", "Si", "Si", "Si", "Si", "Si", "Si", "Si", "Si", "Si", "Si", "Si", "Si", "Si", "Si", "Si", "Si", "Si", "Si", "Si", "Si", "Si", "Si", "Si", "Si", "Si", "Si", "Si", "Si", "Si", "Si", "Si", "Si", "Si", "Si", "Si", "Si", "Si", "Si", "Si", "Si", "Si", "Si", "Si", "Si", "Si", "Si", "Si", "Si", "Si", "Si", "Si", "Si", "Si", "Si", "Si", "Si", "Si", "Si", "Si", "Si", "Si", "Si", "Si", "Si", "Si", "Si", "Si", "Si", "Si", "Si", "Si", "Si", "Si", "Si", "Si", "B", "Os", "Os", "Os", "Os", "Os", "Os", "Os", "Os", "B", "B", "B", "B", "B", "B", "B", "B", "B", "B", "B", "B", "B", "B", "B", "B", "Os", "Os", "Os", "Os", "Os", "Os", "Os", "Os", "B", "B", "B", "B", "B", "B", "B", "B", "B", "B", "B", "B", "B", "B", "B", "B", "Os", "Os", "Os", "Os", "Os", "Os", "Os", "Os", "B", "B", "B", "B", "B", "B", "B", "B", "B", "B", "B", "B", "B", "B", "B", "B", "Os", "Os", "Os", "Os", "Os", "Os", "Os", "Os", "B", "B", "B", "B", "B", "B", "B", "B"], "cartesian_positions_angstrom": [[-1.754, 0.55, -14.468], [-12.615, 2.509, -14.476], [-11.852, -0.241, -14.432], [-9.28, -1.646, -14.409], [-8.477, 2.215, -14.329], [-2.542, 3.332, -14.365], [-5.156, 4.707, -14.275], [-5.889, 0.819, -14.261], [-3.622, 1.464, -14.036], [-13.128, -2.136, -14.039], [-10.403, 3.193, -13.995], [-0.291, 4.041, -14.004], [-9.788, 0.381, -13.929], [-6.436, 2.84, -13.77], [-7.063, -0.965, -13.842], [-3.135, 5.369, -13.778], [-1.569, 2.165, -13.504], [-0.841, 6.075, -13.487], [-10.941, -1.402, -13.453], [-8.384, 3.838, -13.41], [-11.719, 1.374, -13.443], [-4.178, 3.483, -13.33], [-7.586, 1.04, -13.216], [-5.003, -0.36, -13.221], [-9.571, 3.453, -12.007], [-0.249, 0.393, -11.974], [-12.817, 1.007, -11.941], [-10.29, -0.408, -11.924], [-3.494, 4.302, -11.794], [-6.877, 2.073, -11.737], [-6.188, -0.874, -11.698], [-2.398, 1.114, -11.682], [-0.416, 2.492, -11.731], [-1.322, 5.138, -11.675], [-11.487, -2.291, -11.626], [-4.502, 2.375, -11.549], [-10.757, 1.633, -11.551], [-7.533, 4.138, -11.543], [-8.134, 0.204, -11.046], [-4.079, -0.459, -11.096], [-2.312, 3.181, -10.441], [-12.837, 2.627, -10.443], [-11.894, -0.237, -10.42], [-9.5, -1.767, -10.368], [-8.711, 2.415, -10.36], [-5.344, 4.233, -10.408], [-5.89, 0.802, -10.318], [-3.804, -0.062, -8.582], [-7.766, 0.081, -8.518], [-9.514, 3.424, -8.243], [-13.389, 3.275, -8.237], [-1.984, 3.31, -8.156], [-5.711, 3.494, -8.188], [-11.535, -0.031, -8.141], [-5.716, 1.155, -7.64], [-1.938, 1.043, -7.535], [-9.595, 1.151, -7.455], [-7.63, 4.578, -7.448], [-0.021, 4.406, -7.428], [-11.506, -2.262, -7.414], [-3.812, 4.539, -7.397], [-7.693, 4.442, -5.104], [-3.846, 4.442, -5.104], [-5.77, 1.11, -5.104], [0.0, 4.442, -5.104], [-1.923, 1.11, -5.104], [-9.616, 1.11, -5.104], [-11.539, -2.221, -5.104], [-5.77, -1.11, -4.318], [-1.923, 5.552, -4.318], [-3.846, 2.221, -4.318], [-11.539, 2.221, -4.318], [0.0, 2.221, -4.318], [-7.693, 2.221, -4.318], [-9.616, -1.11, -4.318], [-5.77, -1.11, -1.963], [-1.923, 5.552, -1.963], [-3.846, 2.221, -1.963], [-11.539, 2.221, -1.963], [0.0, 2.221, -1.963], [-7.693, 2.221, -1.963], [-9.616, -1.11, -1.963], [-3.846, 0.0, -1.178], [0.0, 6.662, -1.178], [-1.923, 3.331, -1.178], [-9.616, 3.331, -1.178], [-11.539, 0.0, -1.178], [-5.77, 3.331, -1.178], [-7.693, 0.0, -1.178], [-3.846, 0.0, 1.178], [0.0, 6.662, 1.178], [-1.923, 3.331, 1.178], [-9.616, 3.331, 1.178], [-11.539, 0.0, 1.178], [-5.77, 3.331, 1.178], [-7.693, 0.0, 1.178], [-1.923, 1.11, 1.963], [-11.539, -2.221, 1.963], [0.0, 4.442, 1.963], [-7.693, 4.442, 1.963], [-9.616, 1.11, 1.963], [-3.846, 4.442, 1.963], [-5.77, 1.11, 1.963], [-1.923, 1.11, 4.318], [-11.539, -2.221, 4.318], [0.0, 4.442, 4.318], [-7.693, 4.442, 4.318], [-9.616, 1.11, 4.318], [-3.846, 4.442, 4.318], [-5.77, 1.11, 4.318], [0.0, 2.221, 5.104], [-9.616, -1.11, 5.104], [-11.539, 2.221, 5.104], [-5.77, -1.11, 5.104], [-7.693, 2.221, 5.104], [-1.923, 5.552, 5.104], [-3.846, 2.221, 5.104], [-3.799, 2.22, 7.405], [-7.738, 2.23, 7.397], [-5.848, -1.094, 7.416], [-13.355, -1.169, 7.452], [-9.782, -1.132, 7.549], [-1.857, 5.581, 7.5], [-11.542, 2.165, 7.605], [-5.762, 3.322, 8.05], [-1.816, 3.287, 8.059], [-7.827, 0.021, 8.116], [-3.918, -0.013, 8.163], [-9.512, 3.335, 8.522], [-13.431, 3.356, 8.55], [-11.659, -0.025, 8.672], [-8.544, 0.762, 10.214], [-2.185, 5.912, 10.287], [-11.375, 2.379, 10.216], [-1.28, 3.12, 10.286], [-5.443, 3.419, 10.302], [-4.586, 0.587, 10.332], [-7.923, -1.825, 10.92], [-9.176, 2.993, 11.044], [-12.529, 0.428, 11.183], [-13.403, 3.189, 11.11], [-9.812, -0.956, 11.376], [-3.249, 4.052, 11.409], [-6.531, 1.531, 11.439], [-2.483, 1.295, 11.467], [-5.852, -1.24, 11.491], [-0.176, 1.87, 11.599], [-10.348, 1.078, 11.613], [-11.168, -2.66, 11.633], [-1.017, 4.698, 11.705], [-7.023, 3.567, 11.785], [-4.416, 2.197, 11.795], [-7.75, -0.312, 11.842], [-3.671, -0.566, 11.878], [-9.651, 2.037, 13.119], [-12.24, 3.42, 13.086], [-12.993, -0.508, 13.101], [-2.162, 4.246, 13.237], [-8.911, -0.745, 13.267], [-2.921, 0.37, 13.307], [-5.531, 1.757, 13.307], [-6.298, 4.534, 13.348], [-10.801, 0.261, 13.677], [-10.18, 4.031, 13.661], [-0.667, 1.025, 13.658], [-0.094, 4.874, 13.667], [-4.077, 5.23, 13.828], [-7.444, 2.744, 13.81], [-3.499, 2.418, 13.83], [-6.872, -0.069, 13.837], [-11.337, 2.258, 14.125], [-1.213, 3.062, 14.144], [-12.083, -1.646, 14.132], [-8.766, 0.892, 14.205], [-1.989, 5.845, 14.227], [-7.976, -1.896, 14.269], [-4.618, 0.601, 14.299], [-5.381, 3.364, 14.29], [-3.108, 5.412, 15.742], [-13.184, -2.109, 15.628], [-6.493, 2.899, 15.761], [-9.85, 0.402, 15.671], [-0.484, 4.013, 15.628], [-10.611, 3.159, 15.635], [-3.877, 1.516, 15.758], [-7.254, -0.981, 15.761], [-5.011, -0.292, 16.247], [-1.62, 2.191, 16.083], [-8.389, 3.876, 16.224], [-11.736, 1.364, 16.133], [-1.051, 6.044, 16.19], [-11.138, -1.475, 16.12], [-4.441, 3.552, 16.269], [-7.815, 1.053, 16.237], [-2.167, 4.219, 16.643], [-12.278, 3.391, 16.621], [-5.57, 1.736, 16.747], [-8.934, -0.76, 16.686], [-2.948, 0.352, 16.71], [-13.044, -0.503, 16.596], [-6.334, 4.514, 16.733], [-9.693, 2.017, 16.659], [-4.07, -0.106, 18.21], [-0.696, 2.361, 18.077], [-7.425, 4.041, 18.208], [-10.791, 1.548, 18.12], [-1.471, 5.15, 18.131], [-11.548, -2.352, 18.099], [-4.835, 2.654, 18.226], [-8.197, 0.152, 18.192], [-5.974, 0.842, 18.705], [-2.578, 3.304, 18.543], [-9.314, -1.658, 18.653], [-12.688, 2.5, 18.594], [-2.016, 0.525, 18.717], [-12.101, -0.325, 18.555], [-5.383, 4.684, 18.743], [-8.743, 2.192, 18.656], [-3.14, 5.348, 19.121], [-13.23, -2.12, 19.063], [-6.509, 2.881, 19.219], [-9.88, 0.378, 19.098], [-3.918, 1.485, 19.206], [-0.538, 3.96, 19.05], [-7.273, -1.023, 19.206], [-10.634, 3.164, 19.11]]}}, {"contact_face": "(110)", "contact_strains_percent": [3.5, -3.3], "area_angstrom2": 89.7, "formula": "B80Os48Si104", "electron_barrier_eV": 0.55, "hole_barrier_eV": 0.57, "interface_energy_J_per_m2": 1.32, "k_mesh": [4, 2, 1], "largest_force_eV_per_angstrom": 0.108, "relaxation_settled": true, "thickest_mixed_layer_angstrom": 0.0, "contact_atoms": 128, "contact_atoms_over_3.6_angstrom_from_the_semiconductors": 80, "structure_from_the_learned_potential": {"lattice_angstrom": [[0.0, 6.662, 0.0], [-13.463, -3.331, 0.0], [3.897, -0.491, 36.199]], "species": ["B", "B", "B", "B", "B", "B", "B", "B", "Os", "Os", "Os", "Os", "Os", "Os", "Os", "Os", "B", "B", "B", "B", "B", "B", "B", "B", "B", "B", "B", "B", "B", "B", "B", "B", "Os", "Os", "Os", "Os", "Os", "Os", "Os", "Os", "Si", "Si", "Si", "Si", "Si", "Si", "Si", "Si", "Si", "Si", "Si", "Si", "Si", "Si", "Si", "Si", "Si", "Si", "Si", "Si", "Si", "Si", "Si", "Si", "Si", "Si", "Si", "Si", "Si", "Si", "Si", "Si", "Si", "Si", "Si", "Si", "Si", "Si", "Si", "Si", "Si", "Si", "Si", "Si", "Si", "Si", "Si", "Si", "Si", "Si", "Si", "Si", "Si", "Si", "Si", "Si", "Si", "Si", "Si", "Si", "Si", "Si", "Si", "Si", "Si", "Si", "Si", "Si", "Si", "Si", "Si", "Si", "Si", "Si", "Si", "Si", "Si", "Si", "Si", "Si", "Si", "Si", "Si", "Si", "Si", "Si", "Si", "Si", "Si", "Si", "Si", "Si", "Si", "Si", "Si", "Si", "Si", "Si", "Si", "Si", "Si", "Si", "Si", "Si", "Os", "Os", "Os", "Os", "Os", "Os", "Os", "Os", "B", "B", "B", "B", "B", "B", "B", "B", "B", "B", "B", "B", "B", "B", "B", "B", "Os", "Os", "Os", "Os", "Os", "Os", "Os", "Os", "B", "B", "B", "B", "B", "B", "B", "B", "B", "B", "B", "B", "B", "B", "B", "B", "Os", "Os", "Os", "Os", "Os", "Os", "Os", "Os", "B", "B", "B", "B", "B", "B", "B", "B", "B", "B", "B", "B", "B", "B", "B", "B", "Os", "Os", "Os", "Os", "Os", "Os", "Os", "Os", "B", "B", "B", "B", "B", "B", "B", "B"], "cartesian_positions_angstrom": [[-10.69, 1.514, -15.448], [-7.312, 4.033, -15.442], [-13.304, 2.921, -15.391], [-9.937, -1.241, -15.413], [-6.559, 1.266, -15.417], [-3.955, -0.14, -15.39], [-0.602, 2.342, -15.376], [-3.192, 3.76, -15.364], [-12.764, 0.88, -14.927], [-8.798, 0.582, -14.943], [-12.164, -1.933, -14.91], [-9.372, 3.389, -14.934], [-6.031, -0.75, -14.923], [-5.427, 3.083, -14.918], [-2.069, 5.577, -14.874], [-2.662, 1.735, -14.859], [-11.586, 2.69, -14.47], [-8.234, -1.454, -14.473], [-4.881, 1.033, -14.416], [-7.459, 2.444, -14.414], [-10.853, -0.071, -14.388], [-1.516, 3.528, -14.364], [-4.108, 4.934, -14.341], [-0.738, 0.746, -14.32], [-12.306, 1.751, -13.076], [-8.892, 4.248, -13.04], [-9.748, 0.469, -12.986], [-5.541, 0.099, -12.945], [-6.344, 2.871, -12.932], [-2.267, 2.618, -12.887], [-13.027, -2.234, -12.875], [-2.967, 5.269, -12.841], [-11.051, 3.566, -12.595], [-7.765, -0.519, -12.556], [-0.983, 4.438, -12.511], [-4.361, 1.924, -12.504], [-5.126, 4.737, -12.448], [-8.463, 2.189, -12.459], [-1.753, 0.506, -12.402], [-11.882, -0.302, -12.421], [-9.861, -1.212, -11.533], [-0.616, 2.335, -11.395], [-6.417, 1.331, -11.373], [-7.315, 4.135, -11.343], [-3.926, -0.118, -11.208], [-12.18, 2.099, -11.101], [-4.32, 3.463, -10.58], [-9.522, 3.318, -10.55], [-8.581, 0.613, -10.462], [-0.916, 6.08, -10.427], [-2.018, 3.962, -10.25], [-11.05, 0.317, -10.198], [-3.883, -0.043, -8.564], [-5.598, 3.305, -8.46], [-7.725, 0.048, -8.304], [-0.107, 6.626, -8.263], [-9.596, 3.265, -8.221], [-1.871, 3.323, -8.046], [-11.536, -0.076, -8.03], [-7.609, 4.424, -7.588], [-5.73, 1.105, -7.577], [-2.023, 1.056, -7.491], [-3.825, 4.49, -7.45], [-11.573, -2.325, -7.476], [-13.436, 1.115, -7.39], [-9.605, 1.07, -7.376], [-7.693, 4.442, -5.104], [-3.846, 4.442, -5.104], [-5.77, 1.11, -5.104], [0.0, 4.442, -5.104], [-1.923, 1.11, -5.104], [-9.616, 1.11, -5.104], [-11.539, -2.221, -5.104], [-5.77, -1.11, -4.318], [-1.923, 5.552, -4.318], [-3.846, 2.221, -4.318], [-11.539, 2.221, -4.318], [0.0, 2.221, -4.318], [-7.693, 2.221, -4.318], [-9.616, -1.11, -4.318], [-5.77, -1.11, -1.963], [-1.923, 5.552, -1.963], [-3.846, 2.221, -1.963], [-11.539, 2.221, -1.963], [0.0, 2.221, -1.963], [-7.693, 2.221, -1.963], [-9.616, -1.11, -1.963], [-3.846, 0.0, -1.178], [0.0, 6.662, -1.178], [-1.923, 3.331, -1.178], [-9.616, 3.331, -1.178], [-11.539, 0.0, -1.178], [-5.77, 3.331, -1.178], [-7.693, 0.0, -1.178], [-3.846, 0.0, 1.178], [0.0, 6.662, 1.178], [-1.923, 3.331, 1.178], [-9.616, 3.331, 1.178], [-11.539, 0.0, 1.178], [-5.77, 3.331, 1.178], [-7.693, 0.0, 1.178], [-1.923, 1.11, 1.963], [-11.539, -2.221, 1.963], [0.0, 4.442, 1.963], [-7.693, 4.442, 1.963], [-9.616, 1.11, 1.963], [-3.846, 4.442, 1.963], [-5.77, 1.11, 1.963], [-1.923, 1.11, 4.318], [-11.539, -2.221, 4.318], [0.0, 4.442, 4.318], [-7.693, 4.442, 4.318], [-9.616, 1.11, 4.318], [-3.846, 4.442, 4.318], [-5.77, 1.11, 4.318], [0.0, 2.221, 5.104], [-9.616, -1.11, 5.104], [-11.539, 2.221, 5.104], [-5.77, -1.11, 5.104], [-7.693, 2.221, 5.104], [-1.923, 5.552, 5.104], [-3.846, 2.221, 5.104], [-11.588, 2.158, 7.436], [-0.065, 2.17, 7.453], [-1.969, 5.464, 7.438], [-7.618, 2.273, 7.472], [-3.844, 2.347, 7.447], [-9.615, -1.124, 7.503], [-5.692, -1.07, 7.521], [-0.091, 6.594, 8.135], [-3.758, 0.153, 8.141], [-9.657, 3.253, 8.161], [-11.624, -0.058, 8.292], [-7.643, 0.015, 8.279], [-1.922, 3.295, 8.498], [-5.721, 3.41, 8.54], [-3.863, 4.048, 10.259], [-6.672, -1.18, 10.325], [-3.181, 0.952, 10.302], [-13.009, 0.334, 10.356], [-7.38, 1.326, 10.377], [-10.642, -0.989, 10.437], [-9.888, 2.859, 10.434], [-0.432, 6.387, 10.427], [-1.941, 2.926, 11.079], [-6.043, 3.329, 11.147], [-5.402, 0.519, 11.477], [-8.715, -1.956, 11.561], [-2.584, 5.722, 11.544], [-12.739, -1.696, 11.586], [-12.026, 2.188, 11.605], [-9.428, 0.841, 11.598], [-4.103, 2.357, 11.705], [-4.864, 5.158, 11.811], [-1.456, 0.961, 11.858], [-8.234, 2.678, 11.925], [-0.694, 4.819, 11.957], [-10.823, 4.047, 11.971], [-11.563, 0.14, 12.006], [-7.491, -0.118, 11.984], [-2.943, 2.821, 13.2], [-5.578, 4.199, 13.25], [-2.178, 0.036, 13.38], [-6.326, 0.319, 13.38], [-9.69, -2.188, 13.442], [-13.059, 1.963, 13.442], [-12.295, -0.801, 13.448], [-8.907, 1.714, 13.445], [-5.014, 2.198, 13.764], [-1.071, 1.873, 13.804], [-4.413, -0.673, 13.82], [-7.755, 3.494, 13.92], [-11.133, 0.993, 13.961], [-11.732, 3.823, 13.968], [-8.372, -0.338, 13.947], [-1.628, 4.658, 13.972], [-3.857, 3.979, 14.29], [-3.123, 1.239, 14.308], [-6.458, -1.307, 14.353], [-0.512, 6.503, 14.376], [-7.223, 1.484, 14.392], [-9.834, 2.872, 14.428], [-10.597, -1.021, 14.436], [-13.21, 0.374, 14.438], [-1.224, 5.551, 15.877], [-11.319, -1.949, 15.912], [-4.593, 3.06, 15.776], [-7.945, 0.548, 15.883], [-12.081, 0.828, 15.911], [-8.699, 3.332, 15.884], [-1.991, 1.685, 15.806], [-5.345, -0.837, 15.815], [-10.182, -0.136, 16.38], [-6.802, 2.359, 16.347], [-0.1, 0.72, 16.315], [-3.457, 4.867, 16.284], [-0.678, 3.528, 16.416], [-10.763, 2.69, 16.402], [-4.054, 1.045, 16.299], [-7.393, -1.476, 16.362], [-13.0, 2.027, 16.864], [-9.623, -2.154, 16.873], [-2.909, 2.854, 16.809], [-6.254, 0.339, 16.83], [-12.248, -0.769, 16.895], [-8.868, 1.727, 16.87], [-2.158, 0.089, 16.825], [-5.501, 4.224, 16.826], [-0.252, 4.408, 18.35], [-10.354, 3.57, 18.355], [-3.625, 1.911, 18.283], [-6.983, -0.601, 18.317], [-11.114, -0.308, 18.365], [-7.74, 2.192, 18.329], [-1.017, 0.537, 18.318], [-4.378, 4.692, 18.294], [-9.218, -1.281, 18.829], [-5.841, 1.214, 18.792], [-12.587, 2.899, 18.816], [-2.485, 3.728, 18.776], [-13.174, -0.94, 18.884], [-9.804, 1.552, 18.854], [-3.083, -0.099, 18.808], [-6.434, 4.047, 18.827], [-12.031, 0.879, 19.354], [-8.662, 3.365, 19.333], [-1.938, 1.713, 19.311], [-5.298, -0.801, 19.3], [-11.278, -1.912, 19.352], [-7.906, 0.579, 19.297], [-1.185, 5.599, 19.314], [-4.537, 3.086, 19.286]]}, "structure_relaxed_in_r2scan": {"lattice_angstrom": [[0.0, 6.662, 0.0], [-13.463, -3.331, 0.0], [3.876, -0.467, 36.182]], "species": ["B", "B", "B", "B", "B", "B", "B", "B", "Os", "Os", "Os", "Os", "Os", "Os", "Os", "Os", "B", "B", "B", "B", "B", "B", "B", "B", "B", "B", "B", "B", "B", "B", "B", "B", "Os", "Os", "Os", "Os", "Os", "Os", "Os", "Os", "Si", "Si", "Si", "Si", "Si", "Si", "Si", "Si", "Si", "Si", "Si", "Si", "Si", "Si", "Si", "Si", "Si", "Si", "Si", "Si", "Si", "Si", "Si", "Si", "Si", "Si", "Si", "Si", "Si", "Si", "Si", "Si", "Si", "Si", "Si", "Si", "Si", "Si", "Si", "Si", "Si", "Si", "Si", "Si", "Si", "Si", "Si", "Si", "Si", "Si", "Si", "Si", "Si", "Si", "Si", "Si", "Si", "Si", "Si", "Si", "Si", "Si", "Si", "Si", "Si", "Si", "Si", "Si", "Si", "Si", "Si", "Si", "Si", "Si", "Si", "Si", "Si", "Si", "Si", "Si", "Si", "Si", "Si", "Si", "Si", "Si", "Si", "Si", "Si", "Si", "Si", "Si", "Si", "Si", "Si", "Si", "Si", "Si", "Si", "Si", "Si", "Si", "Si", "Si", "Os", "Os", "Os", "Os", "Os", "Os", "Os", "Os", "B", "B", "B", "B", "B", "B", "B", "B", "B", "B", "B", "B", "B", "B", "B", "B", "Os", "Os", "Os", "Os", "Os", "Os", "Os", "Os", "B", "B", "B", "B", "B", "B", "B", "B", "B", "B", "B", "B", "B", "B", "B", "B", "Os", "Os", "Os", "Os", "Os", "Os", "Os", "Os", "B", "B", "B", "B", "B", "B", "B", "B", "B", "B", "B", "B", "B", "B", "B", "B", "Os", "Os", "Os", "Os", "Os", "Os", "Os", "Os", "B", "B", "B", "B", "B", "B", "B", "B"], "cartesian_positions_angstrom": [[-10.693, 1.513, -15.448], [-7.321, 4.018, -15.436], [-13.301, 2.915, -15.382], [-9.935, -1.249, -15.412], [-6.563, 1.258, -15.411], [-3.962, -0.153, -15.387], [-0.606, 2.334, -15.361], [-3.195, 3.754, -15.351], [-12.749, 0.864, -14.95], [-8.811, 0.565, -14.972], [-12.185, -1.945, -14.898], [-9.36, 3.376, -14.945], [-6.018, -0.774, -14.937], [-5.448, 3.072, -14.93], [-2.09, 5.574, -14.88], [-2.653, 1.718, -14.865], [-11.593, 2.672, -14.462], [-8.238, -1.47, -14.472], [-4.878, 1.012, -14.415], [-7.464, 2.42, -14.414], [-10.849, -0.091, -14.411], [-1.528, 3.515, -14.374], [-4.118, 4.905, -14.337], [-0.743, 0.707, -14.319], [-12.292, 1.735, -13.079], [-8.893, 4.255, -13.032], [-9.766, 0.474, -12.999], [-5.537, 0.103, -12.95], [-6.342, 2.876, -12.895], [-2.259, 2.617, -12.876], [-13.04, -2.258, -12.859], [-2.991, 5.27, -12.82], [-11.034, 3.586, -12.596], [-7.735, -0.492, -12.59], [-1.022, 4.448, -12.534], [-4.358, 1.96, -12.527], [-5.16, 4.742, -12.441], [-8.495, 2.192, -12.471], [-1.786, 0.512, -12.41], [-11.904, -0.321, -12.459], [-9.854, -1.195, -11.533], [-0.622, 2.342, -11.432], [-6.378, 1.32, -11.366], [-7.354, 4.164, -11.322], [-3.934, -0.108, -11.192], [-12.197, 2.112, -11.124], [-4.323, 3.484, -10.578], [-9.547, 3.275, -10.56], [-8.484, 0.611, -10.478], [-0.913, 6.082, -10.449], [-2.016, 3.953, -10.244], [-11.045, 0.336, -10.222], [-3.894, -0.033, -8.559], [-5.61, 3.301, -8.463], [-7.737, 0.044, -8.282], [-0.133, 6.636, -8.258], [-9.613, 3.262, -8.22], [-1.872, 3.335, -8.029], [-11.538, -0.072, -8.05], [-7.62, 4.413, -7.588], [-5.743, 1.104, -7.562], [-2.043, 1.068, -7.479], [-3.842, 4.495, -7.452], [-11.586, -2.323, -7.481], [-13.433, 1.123, -7.392], [-9.614, 1.069, -7.372], [-7.693, 4.442, -5.104], [-3.846, 4.442, -5.104], [-5.77, 1.11, -5.104], [0.0, 4.442, -5.104], [-1.923, 1.11, -5.104], [-9.616, 1.11, -5.104], [-11.539, -2.221, -5.104], [-5.77, -1.11, -4.318], [-1.923, 5.552, -4.318], [-3.846, 2.221, -4.318], [-11.539, 2.221, -4.318], [0.0, 2.221, -4.318], [-7.693, 2.221, -4.318], [-9.616, -1.11, -4.318], [-5.77, -1.11, -1.963], [-1.923, 5.552, -1.963], [-3.846, 2.221, -1.963], [-11.539, 2.221, -1.963], [0.0, 2.221, -1.963], [-7.693, 2.221, -1.963], [-9.616, -1.11, -1.963], [-3.846, 0.0, -1.178], [0.0, 6.662, -1.178], [-1.923, 3.331, -1.178], [-9.616, 3.331, -1.178], [-11.539, 0.0, -1.178], [-5.77, 3.331, -1.178], [-7.693, 0.0, -1.178], [-3.846, 0.0, 1.178], [0.0, 6.662, 1.178], [-1.923, 3.331, 1.178], [-9.616, 3.331, 1.178], [-11.539, 0.0, 1.178], [-5.77, 3.331, 1.178], [-7.693, 0.0, 1.178], [-1.923, 1.11, 1.963], [-11.539, -2.221, 1.963], [0.0, 4.442, 1.963], [-7.693, 4.442, 1.963], [-9.616, 1.11, 1.963], [-3.846, 4.442, 1.963], [-5.77, 1.11, 1.963], [-1.923, 1.11, 4.318], [-11.539, -2.221, 4.318], [0.0, 4.442, 4.318], [-7.693, 4.442, 4.318], [-9.616, 1.11, 4.318], [-3.846, 4.442, 4.318], [-5.77, 1.11, 4.318], [0.0, 2.221, 5.104], [-9.616, -1.11, 5.104], [-11.539, 2.221, 5.104], [-5.77, -1.11, 5.104], [-7.693, 2.221, 5.104], [-1.923, 5.552, 5.104], [-3.846, 2.221, 5.104], [-11.565, 2.158, 7.438], [-0.031, 2.181, 7.447], [-1.949, 5.464, 7.449], [-7.572, 2.301, 7.473], [-3.809, 2.349, 7.441], [-9.6, -1.118, 7.476], [-5.68, -1.046, 7.526], [-0.068, 6.604, 8.142], [-3.737, 0.164, 8.179], [-9.62, 3.254, 8.153], [-11.598, -0.056, 8.312], [-7.657, 0.029, 8.276], [-1.886, 3.275, 8.486], [-5.63, 3.444, 8.575], [-3.841, 4.055, 10.264], [-6.646, -1.151, 10.341], [-3.233, 0.861, 10.378], [-13.047, 0.301, 10.384], [-7.431, 1.338, 10.383], [-10.696, -1.017, 10.461], [-9.876, 2.872, 10.432], [-0.439, 6.347, 10.434], [-1.906, 2.887, 11.125], [-6.105, 3.31, 11.14], [-5.454, 0.589, 11.511], [-8.708, -1.928, 11.55], [-2.513, 5.645, 11.6], [-12.737, -1.761, 11.629], [-11.988, 2.175, 11.617], [-9.456, 0.816, 11.601], [-4.122, 2.346, 11.686], [-4.857, 5.19, 11.78], [-1.478, 0.902, 11.855], [-8.227, 2.699, 11.917], [-0.686, 4.769, 11.971], [-10.814, 4.037, 11.974], [-11.582, 0.114, 12.028], [-7.517, -0.1, 12.001], [-2.953, 2.812, 13.216], [-5.56, 4.202, 13.246], [-2.162, 0.018, 13.388], [-6.337, 0.323, 13.397], [-9.687, -2.181, 13.444], [-13.047, 1.948, 13.46], [-12.296, -0.815, 13.468], [-8.91, 1.718, 13.442], [-5.017, 2.192, 13.815], [-1.082, 1.875, 13.8], [-4.422, -0.66, 13.811], [-7.759, 3.501, 13.925], [-11.134, 0.978, 13.993], [-11.716, 3.807, 14.002], [-8.365, -0.337, 13.976], [-1.598, 4.63, 14.03], [-3.857, 3.976, 14.273], [-3.124, 1.223, 14.296], [-6.455, -1.31, 14.344], [-0.504, 6.485, 14.38], [-7.24, 1.483, 14.4], [-9.823, 2.864, 14.424], [-10.597, -1.039, 14.455], [-13.197, 0.355, 14.449], [-1.217, 5.551, 15.891], [-11.313, -1.943, 15.924], [-4.579, 3.076, 15.794], [-7.947, 0.562, 15.897], [-12.083, 0.828, 15.934], [-8.702, 3.342, 15.886], [-1.992, 1.686, 15.813], [-5.345, -0.831, 15.82], [-10.192, -0.134, 16.407], [-6.806, 2.378, 16.349], [-0.099, 0.724, 16.305], [-3.452, 4.882, 16.287], [-0.662, 3.508, 16.445], [-10.757, 2.683, 16.41], [-4.044, 1.043, 16.306], [-7.386, -1.474, 16.371], [-13.005, 2.016, 16.869], [-9.629, -2.165, 16.87], [-2.908, 2.851, 16.8], [-6.259, 0.342, 16.818], [-12.241, -0.777, 16.899], [-8.863, 1.729, 16.867], [-2.147, 0.091, 16.813], [-5.492, 4.23, 16.812], [-0.256, 4.416, 18.356], [-10.357, 3.579, 18.355], [-3.629, 1.922, 18.28], [-6.985, -0.585, 18.313], [-11.126, -0.306, 18.383], [-7.756, 2.204, 18.334], [-1.026, 0.542, 18.317], [-4.387, 4.7, 18.297], [-9.229, -1.278, 18.816], [-5.859, 1.23, 18.774], [-12.599, 2.905, 18.806], [-2.491, 3.734, 18.766], [-13.174, -0.946, 18.883], [-9.807, 1.552, 18.846], [-3.084, -0.095, 18.784], [-6.429, 4.05, 18.805], [-12.046, 0.874, 19.347], [-8.672, 3.364, 19.323], [-1.945, 1.707, 19.296], [-5.31, -0.801, 19.276], [-11.276, -1.92, 19.339], [-7.912, 0.576, 19.275], [-1.186, 5.596, 19.295], [-4.535, 3.087, 19.264]]}}, {"contact_face": "(101)", "contact_strains_percent": [2.0, -5.9], "area_angstrom2": 89.7, "formula": "B80Os48Si106", "electron_barrier_eV": 0.63, "hole_barrier_eV": 0.49, "interface_energy_J_per_m2": 1.19, "rough_electron_barriers_at_the_semiconductors_upper_and_lower_faces_from_the_field_in_its_middle_eV": [0.69, 0.57], "k_mesh": [4, 4, 1], "largest_force_eV_per_angstrom": 0.083, "relaxation_settled": true, "thickest_mixed_layer_angstrom": 0.0, "contact_atoms": 128, "contact_atoms_over_3.6_angstrom_from_the_semiconductors": 80, "structure_from_the_learned_potential": {"lattice_angstrom": [[-1.923, 9.993, 0.0], [-7.693, -6.662, 0.0], [-0.058, -0.714, 36.585]], "species": ["Os", "Os", "Os", "Os", "Os", "Os", "Os", "Os", "B", "B", "B", "B", "B", "B", "B", "B", "B", "B", "B", "B", "B", "B", "B", "B", "Os", "Os", "Os", "Os", "Os", "Os", "Os", "Os", "Si", "Si", "Si", "Si", "Si", "Si", "Si", "Si", "Si", "Si", "Si", "Si", "Si", "Si", "Si", "Si", "Si", "Si", "Si", "Si", "Si", "Si", "Si", "Si", "Si", "Si", "Si", "Si", "Si", "Si", "Si", "Si", "Si", "Si", "Si", "Si", "Si", "Si", "Si", "Si", "Si", "Si", "Si", "Si", "Si", "Si", "Si", "Si", "Si", "Si", "Si", "Si", "Si", "Si", "Si", "Si", "Si", "Si", "Si", "Si", "Si", "Si", "Si", "Si", "Si", "Si", "Si", "Si", "Si", "Si", "Si", "Si", "Si", "Si", "Si", "Si", "Si", "Si", "Si", "Si", "Si", "Si", "Si", "Si", "Si", "Si", "Si", "Si", "Si", "Si", "Si", "Si", "Si", "Si", "Si", "Si", "Si", "Si", "Si", "Si", "Si", "Si", "Si", "Si", "Si", "Si", "Os", "Os", "Os", "Os", "Os", "Os", "Os", "Os", "B", "B", "B", "B", "B", "B", "B", "B", "B", "B", "B", "B", "B", "B", "B", "B", "Os", "Os", "Os", "Os", "Os", "Os", "Os", "Os", "B", "B", "B", "B", "B", "B", "B", "B", "B", "B", "B", "B", "B", "B", "B", "B", "Os", "Os", "Os", "Os", "Os", "Os", "Os", "Os", "B", "B", "B", "B", "B", "B", "B", "B", "B", "B", "B", "B", "B", "B", "B", "B", "Os", "Os", "Os", "Os", "Os", "Os", "Os", "Os", "B", "B", "B", "B", "B", "B", "B", "B", "B", "B", "B", "B", "B", "B", "B", "B"], "cartesian_positions_angstrom": [[-3.377, 8.643, -15.001], [-7.223, 5.297, -14.994], [-8.187, -1.359, -14.932], [-4.346, 1.937, -14.878], [-0.466, 2.414, -14.491], [-3.353, 5.708, -14.461], [-7.194, 2.404, -14.447], [-4.326, -0.93, -14.45], [-5.428, 5.654, -13.84], [-9.284, 2.395, -13.823], [-4.655, -2.975, -13.828], [-0.861, 0.372, -13.809], [-3.704, 3.658, -13.725], [-7.567, 0.377, -13.726], [-6.393, -0.929, -13.736], [-2.546, 2.26, -13.715], [-2.665, 7.548, -13.239], [-2.462, -0.556, -13.208], [-6.232, -3.759, -13.222], [-6.522, 4.194, -13.207], [-1.491, 6.161, -13.174], [-7.433, -2.414, -13.139], [-5.332, 2.829, -13.11], [-3.666, 0.81, -13.097], [-4.724, 7.388, -12.722], [-6.7, -5.759, -12.637], [-1.818, 4.021, -12.562], [-5.728, 0.846, -12.336], [-8.625, 1.344, -12.128], [-5.57, -2.028, -12.144], [-4.7, 4.638, -12.067], [-1.829, 1.09, -11.976], [-6.872, 5.439, -11.372], [-7.825, -3.941, -11.339], [-3.327, 8.7, -11.36], [-1.61, 5.915, -11.029], [-3.861, 0.745, -10.727], [-5.311, 2.74, -10.699], [-7.002, -0.352, -10.618], [-2.786, 3.054, -10.574], [-3.889, 6.412, -10.532], [-9.137, 3.169, -10.538], [-6.125, -3.048, -10.097], [-3.841, 0.063, -8.395], [-5.778, 3.235, -8.372], [-2.013, 3.338, -8.321], [-7.549, -0.036, -8.301], [-9.552, 3.34, -8.248], [-3.895, 6.646, -8.22], [-5.782, -3.296, -7.903], [-1.872, 7.735, -7.531], [-1.915, 1.116, -7.518], [-3.912, 4.41, -7.466], [-3.817, -2.13, -7.455], [-7.634, 4.396, -7.45], [-5.719, 1.1, -7.427], [-7.78, -2.203, -7.43], [-7.693, -2.221, -5.104], [-1.923, 7.773, -5.104], [-5.77, 1.11, -5.104], [-7.693, 4.442, -5.104], [-1.923, 1.11, -5.104], [-3.846, 4.442, -5.104], [-3.846, -2.221, -5.104], [-5.77, -1.11, -4.318], [-7.693, 2.221, -4.318], [-3.846, 2.221, -4.318], [-5.77, 5.552, -4.318], [-7.693, -4.442, -4.318], [-1.923, 5.552, -4.318], [-1.923, -1.11, -4.318], [-5.77, -1.11, -1.963], [-7.693, 2.221, -1.963], [-3.846, 2.221, -1.963], [-5.77, 5.552, -1.963], [-7.693, -4.442, -1.963], [-1.923, 5.552, -1.963], [-1.923, -1.11, -1.963], [-3.846, 0.0, -1.178], [-5.77, 3.331, -1.178], [-1.923, 3.331, -1.178], [-3.846, 6.662, -1.178], [-5.77, -3.331, -1.178], [-7.693, 0.0, -1.178], [-1.923, 9.993, -1.178], [-3.846, 0.0, 1.178], [-5.77, 3.331, 1.178], [-1.923, 3.331, 1.178], [-3.846, 6.662, 1.178], [-5.77, -3.331, 1.178], [-7.693, 0.0, 1.178], [-1.923, 9.993, 1.178], [-1.923, 1.11, 1.963], [-3.846, 4.442, 1.963], [-7.693, -2.221, 1.963], [-1.923, 7.773, 1.963], [-3.846, -2.221, 1.963], [-5.77, 1.11, 1.963], [-7.693, 4.442, 1.963], [-1.923, 1.11, 4.318], [-3.846, 4.442, 4.318], [-7.693, -2.221, 4.318], [-1.923, 7.773, 4.318], [-3.846, -2.221, 4.318], [-5.77, 1.11, 4.318], [-7.693, 4.442, 4.318], [-7.693, -4.442, 5.104], [-1.923, 5.552, 5.104], [-5.77, -1.11, 5.104], [-7.693, 2.221, 5.104], [-1.923, -1.11, 5.104], [-3.846, 2.221, 5.104], [-5.77, 5.552, 5.104], [-7.677, -4.432, 7.36], [-3.899, 2.206, 7.403], [-1.973, 5.566, 7.468], [-1.911, -1.159, 7.476], [-5.756, 5.565, 7.504], [-7.631, 2.271, 7.504], [-5.812, -1.119, 7.606], [-1.953, 3.28, 8.04], [-7.696, -6.636, 8.116], [-3.8, 0.007, 8.241], [-7.807, 0.06, 8.309], [-5.805, -3.411, 8.342], [-3.846, 6.648, 8.42], [-5.672, 3.382, 8.431], [-1.71, 2.555, 10.203], [-0.143, 0.739, 10.32], [-5.923, -4.404, 10.542], [-3.64, 0.448, 10.544], [-8.285, 0.509, 10.598], [-4.684, 3.843, 10.673], [-3.791, 6.07, 10.797], [-7.593, 2.93, 10.965], [-5.907, 1.082, 11.053], [-4.56, -1.777, 11.425], [-0.793, 4.248, 11.42], [-5.905, 5.869, 12.067], [-2.023, 9.112, 12.091], [-3.14, 2.368, 12.115], [-6.753, -0.89, 12.167], [-1.923, 6.213, 12.448], [-5.847, 2.952, 12.635], [-2.954, -0.389, 12.703], [-6.787, -3.686, 12.716], [-4.008, 6.214, 13.114], [-2.403, 4.199, 13.107], [-7.195, -5.741, 13.13], [-1.217, 2.811, 13.146], [-7.937, 2.852, 13.163], [-3.294, -2.426, 13.184], [-6.148, 0.891, 13.228], [-4.981, -0.492, 13.293], [-1.061, 0.04, 13.728], [-8.954, 1.338, 13.745], [-5.122, 4.756, 13.756], [-7.781, 0.033, 13.782], [-2.238, 1.37, 13.784], [-3.968, 3.399, 13.779], [-4.913, -3.311, 13.841], [-6.074, -1.972, 13.87], [-3.322, 7.982, 14.416], [-7.2, 4.642, 14.46], [-8.18, -1.995, 14.473], [-4.301, 1.344, 14.474], [-3.317, 5.116, 14.913], [-0.442, 1.766, 14.943], [-7.182, 1.753, 14.953], [-4.289, -1.598, 15.022], [-6.364, -1.616, 15.657], [-2.496, 1.726, 15.626], [-9.232, 1.711, 15.605], [-5.38, 5.043, 15.609], [-4.626, -3.626, 15.651], [-0.768, -0.27, 15.596], [-7.518, -0.272, 15.631], [-3.66, 3.076, 15.616], [-7.412, -3.107, 16.182], [-3.55, 0.233, 16.181], [-2.596, 6.909, 16.165], [-6.441, 3.564, 16.171], [-6.251, -4.441, 16.178], [-2.376, -1.113, 16.159], [-1.45, 5.56, 16.185], [-5.282, 2.229, 16.183], [-1.777, 3.527, 16.86], [-5.619, 0.194, 16.864], [-4.645, 6.847, 16.86], [-8.5, 3.524, 16.848], [-5.615, -2.718, 17.355], [-1.747, 0.618, 17.324], [-8.489, 0.624, 17.337], [-4.637, 3.961, 17.332], [-7.668, -2.746, 18.025], [-3.811, 0.582, 18.014], [-2.849, 7.243, 18.022], [-6.696, 3.913, 18.018], [-5.935, -4.746, 18.023], [-2.086, -1.41, 18.016], [-1.13, 5.257, 18.022], [-4.973, 1.922, 18.019], [-1.029, 2.428, 18.57], [-4.875, -0.902, 18.576], [-3.902, 5.761, 18.574], [-7.747, 2.428, 18.566], [-7.555, -5.571, 18.565], [-3.708, -2.239, 18.567], [-2.748, 4.417, 18.578], [-6.591, 1.084, 18.579], [-3.089, 2.38, 19.256], [-6.934, -0.94, 19.261], [-5.96, 5.724, 19.241], [-2.114, 9.051, 19.239], [-6.923, -3.843, 19.729], [-3.069, -0.504, 19.72], [-2.104, 6.145, 19.737], [-5.945, 2.809, 19.732], [-1.286, 2.789, 20.408], [-5.127, -0.553, 20.424], [-4.166, 6.106, 20.416], [-8.006, 2.772, 20.408], [-7.242, -5.883, 20.395], [-3.408, -2.541, 20.414], [-2.439, 4.113, 20.415], [-6.284, 0.784, 20.437], [-2.35, 1.303, 20.982], [-6.19, -2.027, 20.985], [-5.212, 4.605, 20.946], [-9.057, 1.299, 20.959], [-1.176, -0.035, 20.943], [-5.03, -3.369, 20.948], [-4.046, 3.256, 20.996], [-7.9, -0.046, 20.992]]}, "structure_relaxed_in_r2scan": {"lattice_angstrom": [[-1.923, 9.993, 0.0], [-7.693, -6.662, 0.0], [-0.028, -0.66, 36.584]], "species": ["Os", "Os", "Os", "Os", "Os", "Os", "Os", "Os", "B", "B", "B", "B", "B", "B", "B", "B", "B", "B", "B", "B", "B", "B", "B", "B", "Os", "Os", "Os", "Os", "Os", "Os", "Os", "Os", "Si", "Si", "Si", "Si", "Si", "Si", "Si", "Si", "Si", "Si", "Si", "Si", "Si", "Si", "Si", "Si", "Si", "Si", "Si", "Si", "Si", "Si", "Si", "Si", "Si", "Si", "Si", "Si", "Si", "Si", "Si", "Si", "Si", "Si", "Si", "Si", "Si", "Si", "Si", "Si", "Si", "Si", "Si", "Si", "Si", "Si", "Si", "Si", "Si", "Si", "Si", "Si", "Si", "Si", "Si", "Si", "Si", "Si", "Si", "Si", "Si", "Si", "Si", "Si", "Si", "Si", "Si", "Si", "Si", "Si", "Si", "Si", "Si", "Si", "Si", "Si", "Si", "Si", "Si", "Si", "Si", "Si", "Si", "Si", "Si", "Si", "Si", "Si", "Si", "Si", "Si", "Si", "Si", "Si", "Si", "Si", "Si", "Si", "Si", "Si", "Si", "Si", "Si", "Si", "Si", "Si", "Os", "Os", "Os", "Os", "Os", "Os", "Os", "Os", "B", "B", "B", "B", "B", "B", "B", "B", "B", "B", "B", "B", "B", "B", "B", "B", "Os", "Os", "Os", "Os", "Os", "Os", "Os", "Os", "B", "B", "B", "B", "B", "B", "B", "B", "B", "B", "B", "B", "B", "B", "B", "B", "Os", "Os", "Os", "Os", "Os", "Os", "Os", "Os", "B", "B", "B", "B", "B", "B", "B", "B", "B", "B", "B", "B", "B", "B", "B", "B", "Os", "Os", "Os", "Os", "Os", "Os", "Os", "Os", "B", "B", "B", "B", "B", "B", "B", "B", "B", "B", "B", "B", "B", "B", "B", "B"], "cartesian_positions_angstrom": [[-3.37, 8.622, -15.037], [-7.211, 5.247, -15.036], [-8.188, -1.398, -14.97], [-4.36, 1.851, -14.854], [-0.455, 2.4, -14.54], [-3.338, 5.642, -14.474], [-7.194, 2.389, -14.488], [-4.334, -0.983, -14.447], [-5.439, 5.584, -13.868], [-9.31, 2.368, -13.828], [-4.678, -3.049, -13.863], [-0.892, 0.346, -13.815], [-3.72, 3.584, -13.736], [-7.569, 0.335, -13.736], [-6.413, -0.942, -13.72], [-2.537, 2.19, -13.714], [-2.665, 7.509, -13.269], [-2.472, -0.591, -13.188], [-6.24, -3.8, -13.232], [-6.522, 4.148, -13.226], [-1.49, 6.123, -13.196], [-7.453, -2.47, -13.17], [-5.368, 2.784, -13.092], [-3.682, 0.753, -13.071], [-4.739, 7.345, -12.823], [-6.739, -5.78, -12.704], [-1.819, 3.959, -12.606], [-5.757, 0.817, -12.314], [-8.622, 1.311, -12.17], [-5.534, -2.056, -12.184], [-4.696, 4.62, -12.105], [-1.849, 1.053, -11.954], [-6.884, 5.362, -11.372], [-7.849, -3.976, -11.322], [-3.316, 8.577, -11.355], [-1.567, 5.846, -11.065], [-3.9, 0.676, -10.73], [-5.29, 2.713, -10.703], [-7.024, -0.361, -10.592], [-2.8, 2.984, -10.589], [-3.845, 6.355, -10.553], [-9.25, 3.182, -10.596], [-6.089, -3.094, -10.112], [-3.847, 0.056, -8.375], [-5.773, 3.244, -8.369], [-2.016, 3.348, -8.338], [-7.544, -0.015, -8.29], [-9.573, 3.353, -8.277], [-3.898, 6.646, -8.236], [-5.794, -3.306, -7.901], [-1.88, 7.744, -7.541], [-1.921, 1.126, -7.512], [-3.909, 4.417, -7.461], [-3.826, -2.141, -7.457], [-7.648, 4.39, -7.457], [-5.716, 1.112, -7.412], [-7.782, -2.194, -7.431], [-7.693, -2.221, -5.104], [-1.923, 7.773, -5.104], [-5.77, 1.11, -5.104], [-7.693, 4.442, -5.104], [-1.923, 1.11, -5.104], [-3.846, 4.442, -5.104], [-3.846, -2.221, -5.104], [-5.77, -1.11, -4.318], [-7.693, 2.221, -4.318], [-3.846, 2.221, -4.318], [-5.77, 5.552, -4.318], [-7.693, -4.442, -4.318], [-1.923, 5.552, -4.318], [-1.923, -1.11, -4.318], [-5.77, -1.11, -1.963], [-7.693, 2.221, -1.963], [-3.846, 2.221, -1.963], [-5.77, 5.552, -1.963], [-7.693, -4.442, -1.963], [-1.923, 5.552, -1.963], [-1.923, -1.11, -1.963], [-3.846, 0.0, -1.178], [-5.77, 3.331, -1.178], [-1.923, 3.331, -1.178], [-3.846, 6.662, -1.178], [-5.77, -3.331, -1.178], [-7.693, 0.0, -1.178], [-1.923, 9.993, -1.178], [-3.846, 0.0, 1.178], [-5.77, 3.331, 1.178], [-1.923, 3.331, 1.178], [-3.846, 6.662, 1.178], [-5.77, -3.331, 1.178], [-7.693, 0.0, 1.178], [-1.923, 9.993, 1.178], [-1.923, 1.11, 1.963], [-3.846, 4.442, 1.963], [-7.693, -2.221, 1.963], [-1.923, 7.773, 1.963], [-3.846, -2.221, 1.963], [-5.77, 1.11, 1.963], [-7.693, 4.442, 1.963], [-1.923, 1.11, 4.318], [-3.846, 4.442, 4.318], [-7.693, -2.221, 4.318], [-1.923, 7.773, 4.318], [-3.846, -2.221, 4.318], [-5.77, 1.11, 4.318], [-7.693, 4.442, 4.318], [-7.693, -4.442, 5.104], [-1.923, 5.552, 5.104], [-5.77, -1.11, 5.104], [-7.693, 2.221, 5.104], [-1.923, -1.11, 5.104], [-3.846, 2.221, 5.104], [-5.77, 5.552, 5.104], [-7.676, -4.44, 7.358], [-3.903, 2.189, 7.4], [-1.99, 5.563, 7.458], [-1.91, -1.155, 7.48], [-5.763, 5.554, 7.513], [-7.629, 2.248, 7.497], [-5.806, -1.119, 7.615], [-1.959, 3.278, 8.015], [-7.68, -6.644, 8.114], [-3.792, 0.006, 8.273], [-7.816, 0.038, 8.304], [-5.815, -3.407, 8.34], [-3.855, 6.652, 8.419], [-5.672, 3.36, 8.429], [-1.7, 2.606, 10.181], [-0.177, 0.731, 10.319], [-5.916, -4.358, 10.547], [-3.698, 0.508, 10.579], [-8.296, 0.528, 10.582], [-4.656, 3.85, 10.651], [-3.759, 6.051, 10.775], [-7.591, 2.965, 10.98], [-5.962, 1.1, 11.011], [-4.522, -1.758, 11.364], [-0.779, 4.269, 11.414], [-5.909, 5.896, 12.064], [-2.033, 9.148, 12.12], [-3.08, 2.396, 12.13], [-6.754, -0.895, 12.161], [-1.911, 6.252, 12.443], [-5.808, 2.975, 12.65], [-2.925, -0.341, 12.741], [-6.752, -3.676, 12.747], [-3.991, 6.24, 13.078], [-2.336, 4.242, 13.126], [-7.186, -5.719, 13.143], [-1.169, 2.84, 13.16], [-7.902, 2.896, 13.183], [-3.249, -2.399, 13.134], [-6.118, 0.909, 13.21], [-4.958, -0.466, 13.269], [-1.037, 0.092, 13.765], [-8.911, 1.358, 13.733], [-5.083, 4.798, 13.747], [-7.756, 0.062, 13.775], [-2.186, 1.422, 13.796], [-3.926, 3.454, 13.754], [-4.868, -3.27, 13.822], [-6.034, -1.941, 13.864], [-3.29, 8.012, 14.402], [-7.165, 4.673, 14.447], [-8.138, -1.971, 14.487], [-4.282, 1.385, 14.474], [-3.291, 5.159, 14.925], [-0.436, 1.766, 15.016], [-7.146, 1.781, 14.961], [-4.271, -1.575, 15.03], [-6.333, -1.579, 15.653], [-2.489, 1.764, 15.631], [-9.208, 1.734, 15.598], [-5.353, 5.073, 15.609], [-4.591, -3.604, 15.645], [-0.736, -0.266, 15.601], [-7.484, -0.25, 15.627], [-3.631, 3.111, 15.616], [-7.376, -3.083, 16.178], [-3.511, 0.252, 16.169], [-2.567, 6.933, 16.158], [-6.401, 3.582, 16.164], [-6.221, -4.405, 16.173], [-2.357, -1.085, 16.153], [-1.421, 5.601, 16.176], [-5.254, 2.261, 16.187], [-1.742, 3.563, 16.837], [-5.587, 0.208, 16.86], [-4.623, 6.868, 16.852], [-8.468, 3.54, 16.835], [-5.594, -2.696, 17.36], [-1.726, 0.626, 17.335], [-8.469, 0.651, 17.338], [-4.629, 3.971, 17.356], [-7.65, -2.709, 18.018], [-3.792, 0.605, 18.005], [-2.835, 7.267, 18.016], [-6.68, 3.931, 18.013], [-5.902, -4.738, 18.005], [-2.058, -1.399, 18.008], [-1.102, 5.276, 18.018], [-4.941, 1.926, 18.01], [-0.987, 2.444, 18.54], [-4.838, -0.885, 18.569], [-3.871, 5.777, 18.565], [-7.712, 2.435, 18.55], [-7.534, -5.543, 18.542], [-3.686, -2.207, 18.565], [-2.725, 4.457, 18.562], [-6.568, 1.108, 18.571], [-3.037, 2.407, 19.204], [-6.899, -0.916, 19.246], [-5.927, 5.746, 19.222], [-2.077, 9.072, 19.213], [-6.884, -3.825, 19.7], [-3.048, -0.474, 19.722], [-2.095, 6.166, 19.733], [-5.918, 2.825, 19.725], [-1.262, 2.811, 20.379], [-5.11, -0.54, 20.422], [-4.15, 6.124, 20.412], [-7.99, 2.788, 20.388], [-7.219, -5.873, 20.372], [-3.38, -2.534, 20.406], [-2.412, 4.117, 20.384], [-6.254, 0.791, 20.433], [-2.329, 1.321, 20.968], [-6.157, -2.021, 20.969], [-5.164, 4.594, 20.923], [-9.028, 1.308, 20.946], [-1.158, -0.005, 20.926], [-5.018, -3.349, 20.932], [-4.022, 3.237, 20.971], [-7.887, -0.02, 20.98]]}}, {"contact_face": "(010)", "contact_strains_percent": [2.8, -5.5], "area_angstrom2": 102.5, "formula": "B108Os63Si123", "electron_barrier_eV": 0.56, "hole_barrier_eV": 0.56, "interface_energy_J_per_m2": 1.39, "k_mesh": [4, 2, 1], "largest_force_eV_per_angstrom": 0.088, "relaxation_settled": true, "thickest_mixed_layer_angstrom": 0.0, "contact_atoms": 171, "contact_atoms_over_3.6_angstrom_from_the_semiconductors": 117, "structure_from_the_learned_potential": {"lattice_angstrom": [[0.0, 6.662, 0.0], [-15.386, 0.0, 0.0], [7.42, -0.375, 38.514]], "species": ["B", "B", "B", "B", "B", "B", "B", "B", "B", "Os", "Os", "Os", "Os", "Os", "Os", "Os", "Os", "Os", "B", "B", "B", "B", "B", "B", "B", "B", "B", "B", "B", "B", "B", "B", "B", "B", "B", "B", "Os", "Os", "Os", "Os", "Os", "Os", "Os", "Os", "Os", "Si", "Si", "Si", "Si", "Si", "Si", "Si", "Si", "Si", "Si", "Si", "Si", "Si", "Si", "Si", "Si", "Si", "Si", "Si", "Si", "Si", "Si", "Si", "Si", "Si", "Si", "Si", "Si", "Si", "Si", "Si", "Si", "Si", "Si", "Si", "Si", "Si", "Si", "Si", "Si", "Si", "Si", "Si", "Si", "Si", "Si", "Si", "Si", "Si", "Si", "Si", "Si", "Si", "Si", "Si", "Si", "Si", "Si", "Si", "Si", "Si", "Si", "Si", "Si", "Si", "Si", "Si", "Si", "Si", "Si", "Si", "Si", "Si", "Si", "Si", "Si", "Si", "Si", "Si", "Si", "Si", "Si", "Si", "Si", "Si", "Si", "Si", "Si", "Si", "Si", "Si", "Si", "Si", "Si", "Si", "Si", "Si", "Si", "Si", "Si", "Si", "Si", "Si", "Si", "Si", "Si", "Si", "Si", "Si", "Si", "Si", "Si", "Si", "Si", "Si", "Si", "Si", "Si", "Si", "Si", "Si", "Si", "Si", "Os", "Os", "Os", "Os", "Os", "Os", "Os", "Os", "Os", "B", "B", "B", "B", "B", "B", "B", "B", "B", "B", "B", "B", "B", "B", "B", "B", "B", "B", "Os", "Os", "Os", "Os", "Os", "Os", "Os", "Os", "Os", "B", "B", "B", "B", "B", "B", "B", "B", "B", "B", "B", "B", "B", "B", "B", "B", "B", "B", "Os", "Os", "Os", "Os", "Os", "Os", "Os", "Os", "Os", "B", "B", "B", "B", "B", "B", "B", "B", "B", "B", "B", "B", "B", "B", "B", "B", "B", "B", "Os", "Os", "Os", "Os", "Os", "Os", "Os", "Os", "Os", "B", "B", "B", "B", "B", "B", "B", "B", "B", "B", "B", "B", "B", "B", "B", "B", "B", "B", "Os", "Os", "Os", "Os", "Os", "Os", "Os", "Os", "Os", "B", "B", "B", "B", "B", "B", "B", "B", "B"], "cartesian_positions_angstrom": [[-5.859, 6.339, -15.442], [-12.704, 1.88, -15.45], [-0.738, 6.328, -15.435], [-2.443, 1.9, -15.43], [-7.572, 1.896, -15.422], [-4.153, 4.118, -15.422], [-14.417, 4.098, -15.436], [-10.996, 6.319, -15.422], [-9.289, 4.09, -15.412], [-4.254, 0.838, -14.513], [-12.83, 5.251, -14.522], [-11.107, 3.032, -14.521], [-14.53, 0.813, -14.521], [-7.706, 5.234, -14.509], [-0.858, 3.051, -14.496], [-2.567, 5.273, -14.498], [-9.386, 0.791, -14.498], [-5.978, 3.074, -14.471], [-5.883, 6.353, -13.645], [-12.712, 1.918, -13.622], [-7.608, 1.976, -13.586], [-0.771, 6.352, -13.578], [-4.172, 4.156, -13.561], [-2.465, 1.932, -13.563], [-14.44, 4.116, -13.567], [-11.006, 6.298, -13.55], [-9.292, 4.098, -13.514], [-5.829, 1.432, -13.12], [-14.398, 5.856, -13.07], [-10.937, 1.41, -13.067], [-0.698, 1.42, -13.07], [-4.105, 5.89, -13.056], [-12.658, 3.638, -13.061], [-2.39, 3.668, -13.024], [-9.258, 5.835, -12.988], [-7.502, 3.671, -12.962], [-7.516, 0.26, -12.389], [-12.65, 0.274, -12.316], [-2.376, 0.301, -12.272], [-14.339, 2.476, -12.275], [-4.093, 2.544, -12.209], [-0.634, 4.701, -12.159], [-9.214, 2.432, -12.161], [-10.985, 4.646, -12.133], [-5.789, 4.801, -12.116], [-5.536, 0.863, -11.104], [-11.11, 1.524, -10.873], [-14.487, 6.04, -10.79], [-0.695, 1.208, -10.814], [-2.555, 3.779, -10.747], [-12.675, 3.261, -10.718], [-3.866, 5.86, -10.65], [-7.594, 5.492, -10.509], [-9.4, 4.046, -10.427], [-7.746, 1.658, -10.412], [-5.768, 3.17, -10.373], [-12.036, 5.79, -10.333], [0.086, 3.418, -10.25], [-15.337, 0.038, -8.454], [-1.967, 3.34, -8.383], [-7.64, 0.069, -8.368], [-3.831, 6.582, -8.324], [-13.459, 3.366, -8.355], [-11.538, 0.008, -8.236], [-9.618, 3.401, -8.184], [-5.701, 3.341, -8.09], [-0.026, 4.479, -7.543], [-1.91, 1.105, -7.568], [-9.59, 1.127, -7.497], [-13.479, 1.145, -7.517], [-5.706, 1.079, -7.461], [-7.669, 4.483, -7.418], [-3.788, 4.449, -7.392], [-11.557, 4.46, -7.41], [-5.77, 1.11, -5.104], [-7.693, 4.442, -5.104], [-1.923, 1.11, -5.104], [-3.846, 4.442, -5.104], [-13.462, 1.11, -5.104], [0.0, 4.442, -5.104], [-9.616, 1.11, -5.104], [-11.539, 4.442, -5.104], [-3.846, 2.221, -4.318], [-5.77, 5.552, -4.318], [0.0, 2.221, -4.318], [-1.923, 5.552, -4.318], [-11.539, 2.221, -4.318], [-13.462, 5.552, -4.318], [-7.693, 2.221, -4.318], [-9.616, 5.552, -4.318], [-3.846, 2.221, -1.963], [-5.77, 5.552, -1.963], [0.0, 2.221, -1.963], [-1.923, 5.552, -1.963], [-11.539, 2.221, -1.963], [-13.462, 5.552, -1.963], [-7.693, 2.221, -1.963], [-9.616, 5.552, -1.963], [-1.923, 3.331, -1.178], [-3.846, 0.0, -1.178], [-13.462, 3.331, -1.178], [0.0, 6.662, -1.178], [-9.616, 3.331, -1.178], [-11.539, 6.662, -1.178], [-5.77, 3.331, -1.178], [-7.693, 6.662, -1.178], [-1.923, 3.331, 1.178], [-3.846, 6.662, 1.178], [-13.462, 3.331, 1.178], [0.0, 6.662, 1.178], [-9.616, 3.331, 1.178], [-11.539, 6.662, 1.178], [-5.77, 3.331, 1.178], [-7.693, 6.662, 1.178], [0.0, 4.442, 1.963], [-1.923, 1.11, 1.963], [-11.539, 4.442, 1.963], [-13.462, 1.11, 1.963], [-7.693, 4.442, 1.963], [-9.616, 1.11, 1.963], [-3.846, 4.442, 1.963], [-5.77, 1.11, 1.963], [0.0, 4.442, 4.318], [-1.923, 1.11, 4.318], [-11.539, 4.442, 4.318], [-13.462, 1.11, 4.318], [-7.693, 4.442, 4.318], [-9.616, 1.11, 4.318], [-3.846, 4.442, 4.318], [-5.77, 1.11, 4.318], [-13.462, 5.552, 5.104], [0.0, 2.221, 5.104], [-9.616, 5.552, 5.104], [-11.539, 2.221, 5.104], [-5.77, 5.552, 5.104], [-7.693, 2.221, 5.104], [-1.923, 5.552, 5.104], [-3.846, 2.221, 5.104], [-11.5, 2.261, 7.405], [-1.94, 5.532, 7.446], [-3.901, 2.177, 7.446], [-0.017, 2.192, 7.436], [-5.788, 5.521, 7.471], [-9.561, 5.562, 7.514], [-13.442, 5.601, 7.521], [-7.7, 2.179, 7.526], [-13.45, 3.32, 8.168], [-1.993, 3.298, 8.167], [-11.462, 0.079, 8.268], [-3.849, 6.606, 8.307], [-5.767, 3.311, 8.335], [-9.618, 3.362, 8.384], [-0.057, 6.607, 8.4], [-7.661, 6.626, 8.442], [-7.719, 3.41, 10.26], [-10.787, 1.117, 10.298], [-4.412, 5.473, 10.324], [-13.793, 2.897, 10.407], [-0.343, 1.3, 10.419], [-1.924, 3.716, 10.459], [-0.053, 5.062, 10.54], [-5.187, 2.931, 10.707], [-10.431, 3.624, 10.752], [-7.021, 5.676, 10.777], [-3.669, 1.169, 10.84], [-12.04, 5.385, 10.893], [-8.53, 0.846, 10.872], [-13.544, 0.564, 11.021], [-12.01, 2.142, 12.125], [-3.525, 4.288, 12.155], [-1.802, 2.046, 12.162], [-6.915, 2.164, 12.199], [-8.639, 4.36, 12.269], [-13.773, 4.33, 12.306], [-5.222, 6.555, 12.281], [-10.348, 6.576, 12.327], [-0.052, 6.538, 12.382], [-1.815, 5.464, 12.993], [-0.123, 3.256, 13.03], [-10.362, 3.295, 13.068], [-5.227, 3.282, 13.056], [-3.518, 1.034, 13.074], [-12.083, 5.482, 13.11], [-8.656, 1.06, 13.097], [-6.968, 5.5, 13.1], [-13.765, 1.064, 13.113], [-1.88, 3.719, 13.54], [-3.582, 5.929, 13.554], [-7.014, 3.752, 13.587], [-10.425, 1.557, 13.604], [-5.302, 1.552, 13.596], [-12.129, 3.738, 13.625], [-0.184, 1.574, 13.619], [-8.722, 5.991, 13.631], [-13.846, 5.98, 13.678], [-1.968, 0.415, 14.511], [-8.826, 2.68, 14.531], [-3.692, 2.66, 14.522], [-0.278, 4.852, 14.531], [-12.228, 0.463, 14.537], [-7.107, 0.462, 14.532], [-5.405, 4.89, 14.531], [-13.959, 2.675, 14.549], [-10.53, 4.886, 14.56], [-1.872, 3.716, 15.436], [-3.574, 5.946, 15.436], [-6.992, 3.732, 15.45], [-10.409, 1.521, 15.464], [-0.162, 1.5, 15.46], [-12.122, 3.736, 15.47], [-5.284, 1.512, 15.452], [-8.7, 5.964, 15.467], [-13.829, 5.959, 15.477], [-1.786, 5.481, 15.98], [-3.495, 1.044, 15.974], [-6.908, 5.499, 15.984], [-5.201, 3.272, 15.98], [-8.625, 1.062, 15.994], [-12.043, 5.507, 15.999], [-10.327, 3.276, 16.0], [-13.754, 1.056, 15.998], [-0.076, 3.264, 15.997], [-3.377, 4.327, 16.891], [-5.084, 6.55, 16.893], [-8.503, 4.335, 16.899], [-6.795, 2.111, 16.896], [-10.214, 6.557, 16.908], [-13.637, 4.335, 16.909], [-11.926, 2.113, 16.905], [-15.348, 6.549, 16.903], [-1.672, 2.102, 16.896], [-1.79, 5.49, 17.817], [-3.498, 1.049, 17.815], [-6.913, 5.496, 17.819], [-5.206, 3.272, 17.816], [-8.626, 1.058, 17.825], [-12.048, 5.499, 17.83], [-10.336, 3.278, 17.827], [-13.759, 1.055, 17.827], [-0.083, 3.271, 17.823], [-3.586, 5.942, 18.345], [-5.295, 1.502, 18.345], [-8.715, 5.947, 18.352], [-7.004, 3.725, 18.347], [-10.427, 1.509, 18.356], [-13.848, 5.949, 18.359], [-12.137, 3.728, 18.356], [-0.172, 1.503, 18.353], [-1.879, 3.721, 18.348], [-1.999, 0.446, 19.268], [-3.707, 2.666, 19.265], [-7.125, 0.449, 19.267], [-5.415, 4.889, 19.265], [-8.836, 2.673, 19.271], [-12.258, 0.452, 19.276], [-10.547, 4.895, 19.274], [-13.968, 2.671, 19.274], [-0.291, 4.889, 19.272], [-3.583, 5.939, 20.187], [-5.294, 1.5, 20.184], [-8.713, 5.947, 20.19], [-7.004, 3.724, 20.187], [-10.425, 1.509, 20.192], [-13.846, 5.948, 20.196], [-12.135, 3.728, 20.194], [-0.17, 1.503, 20.192], [-1.876, 3.719, 20.192], [-1.786, 5.493, 20.723], [-3.496, 1.05, 20.716], [-6.916, 5.493, 20.714], [-5.206, 3.271, 20.714], [-8.626, 1.056, 20.717], [-12.045, 5.499, 20.722], [-10.335, 3.279, 20.722], [-13.755, 1.06, 20.726], [-0.08, 3.274, 20.725], [-3.376, 4.325, 21.642], [-5.086, 6.545, 21.633], [-8.507, 4.33, 21.639], [-6.797, 2.105, 21.633], [-10.215, 6.557, 21.639], [-13.635, 4.336, 21.649], [-11.924, 2.118, 21.643], [-15.344, 6.558, 21.648], [-1.668, 2.103, 21.648], [-1.781, 5.478, 22.559], [-3.498, 1.04, 22.548], [-6.913, 5.486, 22.543], [-5.204, 3.265, 22.545], [-8.63, 1.059, 22.551], [-12.037, 5.502, 22.552], [-10.336, 3.279, 22.556], [-13.756, 1.073, 22.558], [-0.074, 3.266, 22.554]]}, "structure_relaxed_in_r2scan": {"lattice_angstrom": [[0.0, 6.662, 0.0], [-15.386, 0.0, 0.0], [7.437, -0.258, 38.599]], "species": ["B", "B", "B", "B", "B", "B", "B", "B", "B", "Os", "Os", "Os", "Os", "Os", "Os", "Os", "Os", "Os", "B", "B", "B", "B", "B", "B", "B", "B", "B", "B", "B", "B", "B", "B", "B", "B", "B", "B", "Os", "Os", "Os", "Os", "Os", "Os", "Os", "Os", "Os", "Si", "Si", "Si", "Si", "Si", "Si", "Si", "Si", "Si", "Si", "Si", "Si", "Si", "Si", "Si", "Si", "Si", "Si", "Si", "Si", "Si", "Si", "Si", "Si", "Si", "Si", "Si", "Si", "Si", "Si", "Si", "Si", "Si", "Si", "Si", "Si", "Si", "Si", "Si", "Si", "Si", "Si", "Si", "Si", "Si", "Si", "Si", "Si", "Si", "Si", "Si", "Si", "Si", "Si", "Si", "Si", "Si", "Si", "Si", "Si", "Si", "Si", "Si", "Si", "Si", "Si", "Si", "Si", "Si", "Si", "Si", "Si", "Si", "Si", "Si", "Si", "Si", "Si", "Si", "Si", "Si", "Si", "Si", "Si", "Si", "Si", "Si", "Si", "Si", "Si", "Si", "Si", "Si", "Si", "Si", "Si", "Si", "Si", "Si", "Si", "Si", "Si", "Si", "Si", "Si", "Si", "Si", "Si", "Si", "Si", "Si", "Si", "Si", "Si", "Si", "Si", "Si", "Si", "Si", "Si", "Si", "Si", "Si", "Os", "Os", "Os", "Os", "Os", "Os", "Os", "Os", "Os", "B", "B", "B", "B", "B", "B", "B", "B", "B", "B", "B", "B", "B", "B", "B", "B", "B", "B", "Os", "Os", "Os", "Os", "Os", "Os", "Os", "Os", "Os", "B", "B", "B", "B", "B", "B", "B", "B", "B", "B", "B", "B", "B", "B", "B", "B", "B", "B", "Os", "Os", "Os", "Os", "Os", "Os", "Os", "Os", "Os", "B", "B", "B", "B", "B", "B", "B", "B", "B", "B", "B", "B", "B", "B", "B", "B", "B", "B", "Os", "Os", "Os", "Os", "Os", "Os", "Os", "Os", "Os", "B", "B", "B", "B", "B", "B", "B", "B", "B", "B", "B", "B", "B", "B", "B", "B", "B", "B", "Os", "Os", "Os", "Os", "Os", "Os", "Os", "Os", "Os", "B", "B", "B", "B", "B", "B", "B", "B", "B"], "cartesian_positions_angstrom": [[-5.818, 6.305, -15.462], [-12.67, 1.848, -15.478], [-0.703, 6.295, -15.447], [-2.405, 1.87, -15.436], [-7.542, 1.876, -15.449], [-4.118, 4.089, -15.424], [-14.386, 4.06, -15.444], [-10.958, 6.286, -15.45], [-9.262, 4.06, -15.444], [-4.216, 0.812, -14.527], [-12.81, 5.221, -14.543], [-11.088, 3.024, -14.57], [-14.487, 0.79, -14.54], [-7.702, 5.228, -14.567], [-0.84, 3.035, -14.499], [-2.546, 5.244, -14.503], [-9.361, 0.788, -14.534], [-5.958, 3.074, -14.519], [-5.854, 6.31, -13.66], [-12.67, 1.903, -13.646], [-7.551, 1.963, -13.597], [-0.731, 6.318, -13.589], [-4.167, 4.125, -13.545], [-2.434, 1.912, -13.567], [-14.415, 4.075, -13.579], [-10.964, 6.274, -13.586], [-9.265, 4.088, -13.545], [-5.801, 1.407, -13.162], [-14.37, 5.805, -13.083], [-10.886, 1.39, -13.114], [-0.674, 1.385, -13.085], [-4.076, 5.843, -13.043], [-12.649, 3.601, -13.085], [-2.383, 3.637, -13.021], [-9.253, 5.796, -13.022], [-7.454, 3.674, -13.034], [-7.514, 0.209, -12.469], [-12.611, 0.227, -12.411], [-2.35, 0.257, -12.319], [-14.29, 2.396, -12.293], [-4.082, 2.488, -12.222], [-0.598, 4.653, -12.183], [-9.138, 2.417, -12.193], [-10.96, 4.579, -12.167], [-5.708, 4.837, -12.033], [-5.512, 0.727, -11.142], [-11.057, 1.518, -10.934], [-14.365, 6.001, -10.867], [-0.651, 1.052, -10.768], [-2.541, 3.73, -10.725], [-12.643, 3.209, -10.706], [-3.74, 5.805, -10.614], [-7.624, 5.486, -10.529], [-9.408, 3.988, -10.42], [-7.72, 1.573, -10.389], [-5.673, 3.083, -10.389], [-11.967, 5.823, -10.373], [0.049, 3.32, -10.281], [-15.378, 0.073, -8.446], [-1.925, 3.304, -8.368], [-7.651, 0.036, -8.361], [-3.823, 6.578, -8.321], [-13.467, 3.371, -8.387], [-11.568, -0.038, -8.21], [-9.625, 3.352, -8.187], [-5.683, 3.289, -8.1], [-0.013, 4.484, -7.544], [-1.925, 1.095, -7.517], [-9.607, 1.078, -7.492], [-13.489, 1.151, -7.512], [-5.715, 1.041, -7.453], [-7.662, 4.43, -7.43], [-3.771, 4.426, -7.405], [-11.563, 4.412, -7.4], [-5.77, 1.11, -5.104], [-7.693, 4.442, -5.104], [-1.923, 1.11, -5.104], [-3.846, 4.442, -5.104], [-13.462, 1.11, -5.104], [0.0, 4.442, -5.104], [-9.616, 1.11, -5.104], [-11.539, 4.442, -5.104], [-3.846, 2.221, -4.318], [-5.77, 5.552, -4.318], [0.0, 2.221, -4.318], [-1.923, 5.552, -4.318], [-11.539, 2.221, -4.318], [-13.462, 5.552, -4.318], [-7.693, 2.221, -4.318], [-9.616, 5.552, -4.318], [-3.846, 2.221, -1.963], [-5.77, 5.552, -1.963], [0.0, 2.221, -1.963], [-1.923, 5.552, -1.963], [-11.539, 2.221, -1.963], [-13.462, 5.552, -1.963], [-7.693, 2.221, -1.963], [-9.616, 5.552, -1.963], [-1.923, 3.331, -1.178], [-3.846, 0.0, -1.178], [-13.462, 3.331, -1.178], [0.0, 6.662, -1.178], [-9.616, 3.331, -1.178], [-11.539, 6.662, -1.178], [-5.77, 3.331, -1.178], [-7.693, 6.662, -1.178], [-1.923, 3.331, 1.178], [-3.846, 6.662, 1.178], [-13.462, 3.331, 1.178], [0.0, 6.662, 1.178], [-9.616, 3.331, 1.178], [-11.539, 6.662, 1.178], [-5.77, 3.331, 1.178], [-7.693, 6.662, 1.178], [0.0, 4.442, 1.963], [-1.923, 1.11, 1.963], [-11.539, 4.442, 1.963], [-13.462, 1.11, 1.963], [-7.693, 4.442, 1.963], [-9.616, 1.11, 1.963], [-3.846, 4.442, 1.963], [-5.77, 1.11, 1.963], [0.0, 4.442, 4.318], [-1.923, 1.11, 4.318], [-11.539, 4.442, 4.318], [-13.462, 1.11, 4.318], [-7.693, 4.442, 4.318], [-9.616, 1.11, 4.318], [-3.846, 4.442, 4.318], [-5.77, 1.11, 4.318], [-13.462, 5.552, 5.104], [0.0, 2.221, 5.104], [-9.616, 5.552, 5.104], [-11.539, 2.221, 5.104], [-5.77, 5.552, 5.104], [-7.693, 2.221, 5.104], [-1.923, 5.552, 5.104], [-3.846, 2.221, 5.104], [-11.498, 2.295, 7.413], [-1.922, 5.524, 7.452], [-3.917, 2.175, 7.463], [-0.03, 2.185, 7.441], [-5.798, 5.531, 7.458], [-9.581, 5.578, 7.506], [-13.443, 5.609, 7.494], [-7.705, 2.228, 7.511], [-13.464, 3.333, 8.156], [-1.998, 3.286, 8.204], [-11.473, 0.102, 8.274], [-3.866, 6.579, 8.277], [-5.785, 3.338, 8.354], [-9.608, 3.377, 8.401], [-0.025, 6.608, 8.41], [-7.68, 6.662, 8.401], [-7.686, 3.496, 10.337], [-10.731, 1.126, 10.334], [-4.334, 5.614, 10.396], [-13.698, 2.996, 10.438], [-0.394, 1.343, 10.457], [-1.902, 3.748, 10.483], [-0.069, 5.18, 10.571], [-5.121, 3.013, 10.715], [-10.416, 3.711, 10.735], [-6.958, 5.749, 10.847], [-3.615, 1.261, 10.927], [-12.003, 5.489, 10.906], [-8.462, 0.934, 10.865], [-13.534, 0.641, 11.042], [-11.969, 2.23, 12.123], [-3.479, 4.349, 12.214], [-1.747, 2.156, 12.276], [-6.846, 2.22, 12.262], [-8.65, 4.443, 12.366], [-13.737, 4.405, 12.352], [-5.219, 6.642, 12.403], [-10.31, 6.642, 12.403], [-0.015, 6.62, 12.455], [-1.79, 5.566, 13.056], [-0.083, 3.359, 13.117], [-10.343, 3.352, 13.094], [-5.198, 3.374, 13.108], [-3.486, 1.135, 13.139], [-12.054, 5.556, 13.156], [-8.614, 1.154, 13.135], [-6.944, 5.566, 13.15], [-13.716, 1.158, 13.183], [-1.841, 3.848, 13.605], [-3.541, 6.034, 13.613], [-6.992, 3.837, 13.644], [-10.398, 1.64, 13.65], [-5.257, 1.661, 13.656], [-12.101, 3.819, 13.652], [-0.123, 1.672, 13.667], [-8.67, 6.093, 13.685], [-13.8, 6.068, 13.726], [-1.95, 0.533, 14.574], [-8.809, 2.778, 14.578], [-3.664, 2.778, 14.597], [-0.245, 4.968, 14.601], [-12.188, 0.547, 14.6], [-7.053, 0.567, 14.582], [-5.382, 4.986, 14.579], [-13.91, 2.777, 14.613], [-10.48, 4.97, 14.581], [-1.822, 3.814, 15.497], [-3.528, 6.029, 15.488], [-6.948, 3.813, 15.499], [-10.365, 1.605, 15.509], [-0.11, 1.593, 15.516], [-12.067, 3.819, 15.513], [-5.235, 1.604, 15.515], [-8.648, 6.05, 15.522], [-13.784, 6.048, 15.537], [-1.74, 5.576, 16.046], [-3.45, 1.131, 16.039], [-6.867, 5.575, 16.048], [-5.162, 3.363, 16.051], [-8.586, 1.15, 16.054], [-11.995, 5.588, 16.058], [-10.283, 3.359, 16.064], [-13.713, 1.141, 16.063], [-0.028, 3.353, 16.061], [-3.321, 4.394, 16.956], [-5.03, 6.615, 16.952], [-8.444, 4.402, 16.964], [-6.736, 2.17, 16.954], [-10.151, 6.615, 16.962], [-13.574, 4.404, 16.972], [-11.863, 2.181, 16.964], [-15.289, 6.618, 16.979], [-1.612, 2.17, 16.955], [-1.749, 5.581, 17.869], [-3.456, 1.136, 17.865], [-6.871, 5.584, 17.873], [-5.17, 3.361, 17.871], [-8.59, 1.147, 17.877], [-12.002, 5.59, 17.882], [-10.296, 3.363, 17.881], [-13.713, 1.148, 17.882], [-0.042, 3.362, 17.875], [-3.542, 6.028, 18.411], [-5.252, 1.581, 18.407], [-8.669, 6.029, 18.42], [-6.964, 3.802, 18.416], [-10.38, 1.584, 18.422], [-13.794, 6.034, 18.429], [-12.09, 3.809, 18.427], [-0.125, 1.587, 18.42], [-1.834, 3.804, 18.412], [-1.97, 0.554, 19.326], [-3.68, 2.774, 19.321], [-7.097, 0.558, 19.328], [-5.39, 4.997, 19.324], [-8.812, 2.782, 19.337], [-12.225, 0.566, 19.344], [-10.515, 5.004, 19.332], [-13.942, 2.78, 19.33], [-0.261, 5.001, 19.326], [-3.543, 6.026, 20.234], [-5.252, 1.582, 20.236], [-8.67, 6.027, 20.245], [-6.962, 3.803, 20.239], [-10.382, 1.589, 20.249], [-13.799, 6.03, 20.251], [-12.088, 3.808, 20.25], [-0.122, 1.589, 20.239], [-1.832, 3.802, 20.24], [-1.745, 5.581, 20.779], [-3.458, 1.136, 20.776], [-6.876, 5.577, 20.78], [-5.171, 3.357, 20.775], [-8.585, 1.144, 20.786], [-12.005, 5.583, 20.792], [-10.297, 3.366, 20.797], [-13.712, 1.153, 20.792], [-0.042, 3.361, 20.783], [-3.322, 4.394, 21.688], [-5.032, 6.612, 21.692], [-8.447, 4.396, 21.702], [-6.738, 2.163, 21.695], [-10.15, 6.624, 21.701], [-13.569, 4.402, 21.711], [-11.859, 2.177, 21.717], [-15.288, 6.627, 21.695], [-1.61, 2.168, 21.704], [-1.74, 5.569, 22.597], [-3.449, 1.124, 22.596], [-6.867, 5.561, 22.599], [-5.159, 3.351, 22.591], [-8.583, 1.143, 22.616], [-11.981, 5.584, 22.612], [-10.288, 3.368, 22.624], [-13.712, 1.161, 22.621], [-0.028, 3.358, 22.593]]}}], "notes_on_the_results": {"notes": ["the search could add or remove atoms at the chemical potentials given, as if from a reservoir, and the interface energy includes what that gained; had the two crystals been their only source, with pure elements left over, the same cells would give 1.53 J/m², or less if those elements reacted in turn"]}, "run_times": ["structure search with the learned potential PET-MAD, 8 runs (226 to 327 atoms): 1,102 to 1,830 s each on 16 vCPUs (AMD EPYC, Intel Xeon).", "r²SCAN relaxation in our DFT code, 4 runs (226 to 294 atoms): 336 to 870 s each on 16 vCPUs (AMD EPYC).", "r²SCAN single point in our DFT code (226 atoms): 984 s on 16 vCPUs (AMD EPYC).", "r²SCAN single point in our DFT code, 3 runs (232 to 294 atoms): 237 to 422 s each on 16 vCPUs (AMD EPYC, Intel Xeon)."]}